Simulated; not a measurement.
{"formula": "Mg2CuGa", "space_group": "Cmcm", "property": "electric field gradients and quadrupole couplings", "method": {"name": "r²SCAN", "program": "dft", "known_error": "In our tests on 74 crystals, 83 quadrupole couplings of various elements lay typically 10% from the measured ones, and within 25% four times in five, though small ones can be far off."}, "notes": ["The gradients are for atoms at rest. Vzz is the tensor's principal value of largest size. A coupling is the size of eQVzz/h, for the isotope's tabulated quadrupole moment Q (Stone, IAEA, INDC(NDS)-0833, 2021)."], "caution": "Some of these results are doubtful; see the notes after them.", "values": {"sites": {"Mg": {"Vzz_1e21_V_per_m2": -0.74, "asymmetry": 0.71, "isotope": "25Mg", "quadrupole_coupling_size_MHz": 3.54, "highest_NQR_line_MHz": 0.983}, "Cu": {"Vzz_1e21_V_per_m2": 4.01, "asymmetry": 0.69, "Vzz_axis": "along a", "isotope": "63Cu", "quadrupole_coupling_size_MHz": 21.4, "highest_NQR_line_MHz": 11.5}, "Ga": {"Vzz_1e21_V_per_m2": -4.62, "asymmetry": 0.77, "isotope": "69Ga", "quadrupole_coupling_size_MHz": 19.1, "highest_NQR_line_MHz": 10.5}}}, "structure": {"cell": {"a": 8.006, "b": 6.662, "c": 5.163}, "sites": [["Mg", "8g", 0.1844, 0.3412, 0.25], ["Cu", "4a", 0, 0, 0], ["Ga", "4c", 0, 0.6889, 0.25]], "relaxed_in": "r²SCAN", "starting_structure": "a calculated one from the Alexandria database"}, "ground_state": {"method": "r²SCAN", "program": "dft", "energy_above_hull_meV_per_atom": 54, "magnetic_order": "none"}, "notes_on_the_results": {"notes": ["By Löwdin's projections, Cu's d orbitals hold 9.80 electrons, and dxy + dx²−y² − (dxz + dyz)/2 − dz² is −0.05, with z along the axis of Vzz. These counts move charge from anions to cations, so they compare only between sites with like neighbours, and to about 0.03 electron. A positive imbalance makes Vzz more positive, but uneven p orbitals, which aren't counted, often outweigh it.", "At Mg and Ga, a coarser mesh of k-points may change the gradient by up to a quarter, or by 0.04 × 10²¹ V/m² where it is small."]}, "run_times": {"this_property": ["r²SCAN single point with electric field gradients, 2 runs (8 atoms): 8 s (1,408 k-points) and 26 s (3,072 k-points) on 16 vCPUs.", "r²SCAN single point (8 atoms, 640 k-points): 42 s on 4 vCPUs (Intel Xeon).", "Together these used 12 vCPU-minutes."]}}